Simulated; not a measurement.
{"formula": "BaSm2O4", "space_group": "Pnma", "property": "band gap under pressure", "method": {"name": "r²SCAN, from cells of slightly less and more volume with the shape and atoms relaxed, at 0 K", "program": "our DFT code", "known_error": "In our tests of r²SCAN on nine mostly stiff crystals without moments, the gap's dE/d ln V was on average 1.0 eV from the measured one and its dE/dP 7 meV per GPa, though a soft crystal's error per GPa can be many times that; none of those tests used our PAW files with 4f in the core."}, "notes": ["With 4f held in the core, the band edges are those of the other electrons, and the real crystal may have a 4f level between them.", "The remaining notes are on the crystal's structure and ground state.", "Sm is calculated as trivalent, with its 4f electrons held in the core, so their moment and levels are left out. Its PAW file is pslibrary's, regenerated with an added f projector that was set by agreement with VASP.", "Sm's empty 4f level may really lie below the conduction band, and narrow the gap.", "The gap in r²SCAN is usually too narrow, unless a real 4f level lies inside it."], "caution": "Some of these results are doubtful; see the notes after them.", "values": {"gap_slope_with_pressure_meV_per_GPa": -0.2, "gap_slope_with_log_volume_eV": 0.02, "least_direct_gap_slope_with_log_volume_eV": 0.02, "hydrostatic_bulk_modulus_GPa": 110}, "structure": {"cell": {"a": 10.553, "b": 3.554, "c": 12.365}, "sites": [["Ba", "4c", 0.2483, 0.25, 0.1479], ["Sm", "4c", 0.0779, 0.25, 0.3888], ["Sm", "4c", 0.0765, 0.25, 0.8888], ["O", "4c", 0.0709, 0.25, 0.5759], ["O", "4c", 0.2888, 0.25, 0.8333], ["O", "4c", 0.3795, 0.25, 0.5184], ["O", "4c", 0.484, 0.25, 0.2827]], "relaxed_in": "r²SCAN", "starting_structure": "a calculated one from the Materials Project"}, "ground_state": {"method": "r²SCAN", "program": "our DFT code", "energy_above_hull_meV_per_atom": 0, "band_gap_eV": 3.67, "magnetic_order_without_4f_moments": "none"}, "notes_on_the_results": {"notes": ["With 2% less and more volume (steps of 0.02 in ln V), and the shape and atoms relaxed, the pressure changes by +2.26 and −2.14 GPa, which is a bulk modulus of 110 GPa. Each 1% of volume changes a by 0.48%, b by 0.19% and c by 0.33%.", "The r²SCAN gap changes by −2 meV when squeezed and by −1 meV when stretched, so dE/d ln V is 0.02 eV and dE/dP is −0.2 meV per GPa. The two sides differ, so that slope is rough.", "The gap stays direct, so the least direct gap has nearly the same slope.", "A slope of under 1 eV in the volume is within the method's error, so even its sign is unsure.", "The remaining notes are on the crystal's structure and ground state.", "Learned potentials relaxed some other structures of this formula and put them higher, and DFT didn't calculate them, so one may still be lower."]}, "run_times": {"this_property": ["Our DFT code, r²SCAN relaxation in a fixed cell, 8 runs (28 atoms, 108 k-points): from 24 s (3 steps) to 74 s (5 steps) on 16 vCPUs, summing to 5.3 min.", "Our DFT code, r²SCAN single point with band energies, 3 runs (28 atoms, 24 k-points, bands at 28 k-points): 8 to 13 s each on 16 vCPUs (AMD EPYC), summing to 33 s.", "Together these used 94 vCPU-minutes."]}}